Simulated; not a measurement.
{"formula": "RbTcO4", "space_group": "I4_1/a", "property": "band gap", "method": {"name": "HSE06, without phonons or spin–orbit coupling, but for the values that name the coupling", "program": "dft"}, "notes": ["Coordinates of k are in the reciprocal axes of the conventional cell."], "structure": {"origin_choice": 2, "cell": {"a": 5.842, "c": 13.137}, "sites": [["Rb", "4a", 0, 0.25, 0.125], ["Tc", "4b", 0, 0.25, 0.625], ["O", "16f", 0.1115, 0.0365, 0.6996]], "relaxed_in": "r²SCAN", "starting_structure": "a calculated one from the Materials Project"}, "values": {"band_gap_eV": 4.93, "gap_type": "direct", "valence_top_at": "Γ", "conduction_bottom_at": "Γ", "least_direct_gap_eV": 4.93, "band_gap_with_spin_orbit_eV": 4.93}, "ground_state": {"method": "r²SCAN", "program": "dft", "energy_above_hull_meV_per_atom": 0, "band_gap_eV": 3.88, "magnetic_order": "none"}, "notes_on_the_results": {"notes": ["The valence bands are as high at a point near k = (0.11, 0.11, 0), to within 0.01 eV.", "Spin–orbit coupling doesn't change the gap in r²SCAN on this structure, and so is taken not to change HSE06's.", "The remaining notes are on the crystal's structure and ground state.", "An estimate puts this formula's other structure higher. It rests on a stored DFT result in the DFT code's r²SCAN+rVV10, shifted by a fit to the scale of the DFT code's r²SCAN. Only the shift depends on a structure that a learned potential relaxed."], "on_the_method": {"known_error": "In our tests on 35 oxides of early transition metals to which it gave over 4 eV, HSE06's gap was always wider than the measured one, mostly an edge of absorption, by 1.0 eV on average."}}, "run_times": {"this_property": ["HSE06 single point with band energies (12 atoms, 32 k-points, bands at 3 k-points): 17 s on 16 vCPUs (Intel Xeon).", "r²SCAN+SOC single point with band energies (12 atoms, 4×4×4 k-mesh, with a search for the band edges over many further k-points): 6 s on 16 vCPUs (AMD EPYC).", "Together these used 6.1 vCPU-minutes.", "Of these, the runs added for a study of the band edges with spin–orbit coupling (methods run: r²SCAN+SOC) used 96 vCPU-seconds.", "A calculation may also rest on runs that weren't added for it."]}}